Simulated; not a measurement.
{"formula": "Fe3O3(PO4)", "space_group": "R3m", "property": "magnetic ground state among collinear orders", "method": {"name": "r²SCAN+U (U = 2.5 eV on Fe)", "program": "dft", "known_error": "On oxides and halides with a U in our tests, it told rightly whether a magnet has a net moment or is an antiferromagnet in 158 of 184, missed measured ordered moments by 0.3 μB on average, and gave an order to 10 of 11 that really have none."}, "notes": ["The moments are spins alone, and a site's is that within a sphere whose radius is about 0.4 of its atom's shortest bond.", "A label such as O1 counts that element's sites, in the structure's order.", "In our tests on oxides, the gap in r²SCAN with a U missed measured ones by 0.5 eV on average, and was about as often too wide as too narrow."], "caution": "Some of these results are doubtful; see the notes after them.", "values": {"magnetic_order": "antiferromagnetic", "kind_of_order_is_decided_in_this_method": true, "net_moment_μB_per_formula_unit": 0.0, "site_moments_μB": {"Fe": [3.85, -3.85], "O1": [0.13, -0.13], "O2": [0.11, -0.11], "O3": [0.09, -0.09]}, "list_of_orders": [{"order": "the ground state's order (spins opposed in none of the Fe–Fe pairs at 3.15 Å, all at 3.39 Å and none at 4.90 Å)", "energy_meV_per_magnetic_atom": -162}, {"order": "spins opposed in 2/3 of the Fe–Fe pairs at 3.15 Å, 2/3 at 3.39 Å and none at 4.90 Å", "energy_meV_per_magnetic_atom": -142}, {"order": "spins opposed in 2/3 of the Fe–Fe pairs at 3.15 Å, 2/3 at 3.39 Å and 2/3 at 4.90 Å", "energy_meV_per_magnetic_atom": -140}, {"order": "spins opposed in none of the Fe–Fe pairs at 3.15 Å, 2/3 at 3.39 Å and 2/3 at 4.90 Å", "energy_meV_per_magnetic_atom": -115}, {"order": "parallel spins", "energy_meV_per_magnetic_atom": 0}]}, "structure": {"cell": {"a": 8.03, "c": 6.871}, "sites": [["Fe", "9b", 0.1298, 0.8702, 0], ["P", "3a", 0, 0, 0.5922], ["O", "3a", 0, 0, 0.8223], ["O", "9b", 0.2066, 0.7934, 0.7745], ["O", "9b", 0.2283, 0.7717, 0.1966]], "relaxed_in": "r²SCAN+U (U = 2.5 eV on Fe)", "starting_structure": "a measured one from the Crystallography Open Database"}, "measured": ["The measured magnetic order is antiferromagnetic, helical, with only partial order, at 4 K, by neutron diffraction, on a single crystal (Sarkis et al., arXiv:1910.08818, 2019).", "The measured ordered moment of its Fe atoms is 4.14 μB, at 4.5 K, by neutron diffraction, on a powder (Ross et al., arXiv:1509.07846, 2015).", "A real order can be non-collinear, or repeat over a longer distance than any of the few arrangements that are calculated.", "An ordered moment that is measured by neutrons includes the orbital part, and in an antiferromagnet is lowered by zero-point fluctuations of the spins, while a calculated one is the spin within a sphere."], "ground_state": {"method": "r²SCAN+U", "program": "dft", "energy_above_hull_meV_per_atom": 6}, "notes_on_the_results": {"notes": ["By their coarse meshes of k-points, the list's energies can be several meV off.", "Spins are parallel out to 3.13 Å, and opposed in all of the Fe–Fe pairs at 3.38 Å. The spins form alternating (001) layers, 2.3 Å apart.", "This is the lowest state found from ten collinear starts. The list's distances and energies, per Fe, are from rougher runs with fewer k-points, on the structure relaxed from parallel spins. With the two compared states relaxed and with the full k-points, this state lies 171 meV per Fe below parallel spins. The list leaves out further states, from −92 up."]}}